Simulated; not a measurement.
{"material": "amorphous Al₀.₆B₀.₄O₁.₅ on GaN", "family": "amorphous insulators on GaN and silicon carbide", "design": {"channel": "GaN", "host": "Al", "guest": "B", "share": 0.4, "nitrogen": 0}, "what": "one cell of amorphous Al₀.₆B₀.₄O₁.₅", "formula": "Al30B20O75", "method": "Quenched from the melt with the learned potential PET-MAD, which also gave the vibrations, and relaxed with its cell in r²SCAN (our DFT code). The gap with vibrations is from one snapshot, so its difference from the gap at rest is noisy. A gap is at Γ. It passes over one filled level for every 20 anions, and up to as many empty ones that are spread over fewer than ten atoms. The optical permittivity is from r²SCAN in VASP.", "check_against_measurements": {"summary": "Barriers for holes were compared with 18 photoemission values from three groups, mostly of simple oxides on GaN. A change of insulator within one group's values was 0.63 eV off, against 1.03 eV for predicting no change, but among the metal oxides alone it was hardly better than predicting no change. Barriers for electrons failed the same check (1.6 eV off, no better than no change), and oxynitrides, the interface's own dipole and the other properties are unchecked.", "properties": {"barrier for holes": {"bar": "missed, with an error in a change of 0.63 eV, where 0.5 was allowed and predicting no change gives 1.03", "least_change_taken_as_resolved": "0.65 eV"}}, "failed": {"barrier for electrons": "an error in a change of 1.63 eV, against a bar of 0.50 and 1.60 for predicting no change"}}, "known_limit": "Against 12 measured cases on GaN and SiC, ten of this method's conduction edges were within about 0.8 eV, as often high as low. MgO's was about 3 eV too low, and that of an oxide of Al and Ti 1.5 eV too high. So a change in the barrier for electrons between insulators was no better than predicting none.", "caveats": ["By our own rule, a cell is partly crystallised if its cations' strongest Bragg peak is over half a perfect crystal's. Glassy ones have 0.15 to 0.4 of it, and some lie between.", "The hybrid's gaps of these glasses can miss those of real films by about 2 eV either way. Silica's is 9.9 eV against a measured 8.9 (Afanas'ev and Stesmans, 2000), and MgO's barriers on GaN are 2.3 eV for holes and 0.1 for electrons, against a measured 1.2 and 2.8 (Supardan and colleagues, 2019)."], "quench_ps": 14.4, "partly_crystallised": false, "density_g_cm3": 2.307, "optical_permittivity_zz": 2.334, "gap_ev": {"r2scan": 5.007, "hse06": 6.101, "dielectric_dependent_pbe0": 8.676, "dielectric_dependent_pbe0_with_vibrations": 8.301}, "cations": {"Al": {"anions_around": 4.267, "median_bond_angstrom": 1.797}, "B": {"anions_around": 3.05, "median_bond_angstrom": 1.375}}, "largest_force_left_ev_angstrom": 0.041, "structure_from_learned_potential": {"lattice_angstrom": [[11.67, 0.0, 0.0], [0.0, 11.67, 0.0], [0.0, 0.0, 11.67]], "sites_fractional": [["Al", 0.5983, 0.8498, 0.2148], ["O", 0.3974, 0.5284, 0.8835], ["O", 0.6725, 0.3047, 0.3709], ["O", 0.8077, 0.2989, 0.8327], ["Al", 0.2331, 0.5732, 0.2024], ["O", 0.1128, 0.3104, 0.5115], ["O", 0.7804, 0.7245, 0.6832], ["Al", 0.3762, 0.0211, 0.9851], ["O", 0.7382, 0.0875, 0.4788], ["B", 0.3507, 0.2859, 0.3198], ["Al", 0.2664, 0.9479, 0.7328], ["O", 0.0313, 0.877, 0.5662], ["O", 0.978, 0.8684, 0.1523], ["Al", 0.6357, 0.9458, 0.9569], ["O", 0.2937, 0.6498, 0.6426], ["B", 0.9497, 0.2944, 0.2986], ["O", 0.6674, 0.9328, 0.1069], ["O", 0.6777, 0.1045, 0.2499], ["O", 0.4517, 0.879, 0.2309], ["O", 0.1934, 0.5863, 0.8077], ["O", 0.2508, 0.9347, 0.9882], ["Al", 0.3067, 0.2277, 0.8545], ["O", 0.6297, 0.6705, 0.4867], ["B", 0.9386, 0.5641, 0.0103], ["O", 0.5737, 0.6995, 0.8005], ["Al", 0.7426, 0.374, 0.7092], ["O", 0.3082, 0.2956, 0.2097], ["O", 0.2247, 0.3571, 0.9049], ["B", 0.6349, 0.6509, 0.8843], ["O", 0.5049, 0.3989, 0.9962], ["Al", 0.0872, 0.6967, 0.8356], ["B", 0.0864, 0.643, 0.3217], ["O", 0.0115, 0.0788, 0.5368], ["Al", 0.6658, 0.0432, 0.6068], ["Al", 0.9773, 0.846, 0.4146], ["O", 0.1178, 0.7691, 0.9779], ["B", 0.1395, 0.3313, 0.8242], ["Al", 0.0515, 0.1853, 0.4399], ["O", 0.2206, 0.5441, 0.0612], ["O", 0.9842, 0.7097, 0.7291], ["Al", 0.748, 0.0101, 0.3497], ["Al", 0.2783, 0.0713, 0.5043], ["Al", 0.2583, 0.5052, 0.9269], ["O", 0.6743, 0.4409, 0.1178], ["O", 0.8916, 0.3586, 0.2271], ["Al", 0.8058, 0.3668, 0.1097], ["O", 0.6311, 0.71, 0.1832], ["Al", 0.6172, 0.5835, 0.1225], ["O", 0.6445, 0.8875, 0.5974], ["B", 0.5411, 0.2991, 0.7967], ["O", 0.4398, 0.2099, 0.3383], ["O", 0.8852, 0.9426, 0.3183], ["O", 0.1833, 0.2483, 0.7512], ["O", 0.1401, 0.6945, 0.2244], ["B", 0.3838, 0.8723, 0.5508], ["O", 0.9558, 0.6263, 0.1028], ["Al", 0.7483, 0.0832, 0.1098], ["O", 0.4925, 0.9525, 0.9333], ["Al", 0.0454, 0.7468, 0.1147], ["O", 0.8877, 0.9255, 0.7429], ["O", 0.7327, 0.0603, 0.9583], ["O", 0.3533, 0.5797, 0.2859], ["Al", 0.9028, 0.412, 0.8575], ["O", 0.4941, 0.4956, 0.17], ["Al", 0.6973, 0.8007, 0.4778], ["O", 0.5978, 0.3858, 0.7466], ["B", 0.0694, 0.9878, 0.5753], ["Al", 0.3961, 0.2085, 0.128], ["O", 0.3822, 0.8874, 0.6667], ["O", 0.7451, 0.0701, 0.7327], ["O", 0.329, 0.0769, 0.7926], ["O", 0.0378, 0.3751, 0.8216], ["O", 0.3485, 0.1758, 0.9873], ["O", 0.3185, 0.1928, 0.581], ["O", 0.7848, 0.3089, 0.5891], ["O", 0.2993, 0.352, 0.4019], ["O", 0.1835, 0.099, 0.3891], ["O", 0.3705, 0.9618, 0.4774], ["O", 0.5846, 0.2177, 0.8652], ["O", 0.1005, 0.915, 0.3554], ["O", 0.8876, 0.051, 0.1501], ["B", 0.1884, 0.8579, 0.9332], ["Al", 0.8516, 0.6391, 0.7862], ["O", 0.5714, 0.589, 0.9724], ["B", 0.1817, 0.9876, 0.3284], ["B", 0.4878, 0.5027, 0.9453], ["B", 0.2481, 0.5587, 0.6981], ["O", 0.4548, 0.5759, 0.5381], ["O", 0.2675, 0.9676, 0.2536], ["O", 0.0688, 0.2874, 0.3043], ["B", 0.92, 0.9539, 0.2018], ["B", 0.3818, 0.6622, 0.5644], ["O", 0.7629, 0.2361, 0.0556], ["O", 0.5365, 0.2789, 0.1521], ["O", 0.1829, 0.0046, 0.6156], ["O", 0.1304, 0.5271, 0.3242], ["O", 0.245, 0.4511, 0.6594], ["O", 0.4087, 0.055, 0.1401], ["O", 0.1834, 0.8473, 0.8143], ["O", 0.4222, 0.2789, 0.7675], ["O", 0.9733, 0.5973, 0.9012], ["Al", 0.2261, 0.3109, 0.612], ["Al", 0.768, 0.2429, 0.4627], ["O", 0.6636, 0.8835, 0.353], ["O", 0.8867, 0.4536, 0.0069], ["B", 0.7866, 0.9688, 0.7729], ["O", 0.0143, 0.6966, 0.3878], ["Al", 0.9072, 0.8133, 0.6427], ["O", 0.8468, 0.8152, 0.496], ["Al", 0.4227, 0.1471, 0.6846], ["Al", 0.6543, 0.7956, 0.7205], ["B", 0.5542, 0.3916, 0.1087], ["Al", 0.5845, 0.2228, 0.2921], ["O", 0.5405, 0.1135, 0.6151], ["O", 0.7029, 0.8934, 0.8278], ["O", 0.5422, 0.5412, 0.3588], ["O", 0.7487, 0.6514, 0.9025], ["O", 0.832, 0.4932, 0.7512], ["Al", 0.1556, 0.3863, 0.3811], ["O", 0.9065, 0.2261, 0.3877], ["B", 0.5441, 0.5987, 0.4624], ["O", 0.3954, 0.7636, 0.5073], ["B", 0.3785, 0.9643, 0.2159], ["Al", 0.7261, 0.1984, 0.9058], ["B", 0.4588, 0.537, 0.279]]}, "structure_after_r2scan": {"lattice_angstrom": [[11.701, -0.16, 0.107], [-0.16, 11.497, 0.092], [0.107, 0.092, 11.913]], "sites_fractional": [["Al", 0.5988, 0.8487, 0.2208], ["O", 0.3994, 0.5278, 0.893], ["O", 0.6705, 0.2976, 0.3721], ["O", 0.8131, 0.2942, 0.8335], ["Al", 0.2318, 0.5807, 0.1972], ["O", 0.1183, 0.3142, 0.5099], ["O", 0.7821, 0.7207, 0.6843], ["Al", 0.3832, 0.0112, 0.9883], ["O", 0.7377, 0.0839, 0.4784], ["B", 0.349, 0.2794, 0.3074], ["Al", 0.2666, 0.9503, 0.7246], ["O", 0.033, 0.8763, 0.56], ["O", 0.9761, 0.8718, 0.1522], ["Al", 0.6393, 0.9415, 0.9563], ["O", 0.2806, 0.6547, 0.6411], ["B", 0.9498, 0.2981, 0.3001], ["O", 0.6644, 0.9301, 0.1062], ["O", 0.6743, 0.0984, 0.252], ["O", 0.4543, 0.8798, 0.2417], ["O", 0.1942, 0.5872, 0.8128], ["O", 0.2536, 0.9304, 0.9883], ["Al", 0.3127, 0.222, 0.8521], ["O", 0.6217, 0.6663, 0.4912], ["B", 0.9353, 0.5633, 0.0082], ["O", 0.5765, 0.6927, 0.805], ["Al", 0.7546, 0.368, 0.7087], ["O", 0.3098, 0.2774, 0.1993], ["O", 0.2323, 0.351, 0.9066], ["B", 0.6372, 0.6456, 0.887], ["O", 0.5015, 0.3973, 0.0081], ["Al", 0.0868, 0.6982, 0.8357], ["B", 0.0852, 0.6477, 0.3172], ["O", 0.0132, 0.0807, 0.5354], ["Al", 0.6621, 0.0406, 0.6053], ["Al", 0.9756, 0.8479, 0.4125], ["O", 0.1118, 0.7709, 0.9749], ["B", 0.1436, 0.3257, 0.8328], ["Al", 0.0517, 0.1891, 0.4386], ["O", 0.2175, 0.5427, 0.0616], ["O", 0.9855, 0.7141, 0.7316], ["Al", 0.7484, 0.0095, 0.351], ["Al", 0.2847, 0.0841, 0.4975], ["Al", 0.2579, 0.5038, 0.9303], ["O", 0.6752, 0.4417, 0.1218], ["O", 0.893, 0.3592, 0.2268], ["Al", 0.8046, 0.3666, 0.1151], ["O", 0.6307, 0.7082, 0.1899], ["Al", 0.6177, 0.5835, 0.1259], ["O", 0.6435, 0.8819, 0.6003], ["B", 0.5483, 0.3008, 0.7993], ["O", 0.434, 0.2043, 0.3404], ["O", 0.8853, 0.9442, 0.3178], ["O", 0.1831, 0.2444, 0.7568], ["O", 0.1346, 0.6984, 0.2163], ["B", 0.3791, 0.8761, 0.545], ["O", 0.9476, 0.6287, 0.0974], ["Al", 0.7441, 0.0793, 0.1109], ["O", 0.4967, 0.9443, 0.9328], ["Al", 0.0396, 0.7501, 0.1111], ["O", 0.8867, 0.93, 0.7319], ["O", 0.7346, 0.0608, 0.959], ["O", 0.3541, 0.594, 0.2723], ["Al", 0.908, 0.4113, 0.8606], ["O", 0.4961, 0.4915, 0.1786], ["Al", 0.6955, 0.7968, 0.4809], ["O", 0.6106, 0.3847, 0.7456], ["B", 0.0722, 0.9894, 0.5709], ["Al", 0.4024, 0.2036, 0.1158], ["O", 0.378, 0.8854, 0.6589], ["O", 0.7391, 0.0683, 0.7271], ["O", 0.3318, 0.0794, 0.7795], ["O", 0.0433, 0.3698, 0.8379], ["O", 0.3559, 0.1661, 0.9801], ["O", 0.3192, 0.2059, 0.5787], ["O", 0.7893, 0.3085, 0.5859], ["O", 0.3023, 0.3588, 0.3779], ["O", 0.1859, 0.1059, 0.3889], ["O", 0.373, 0.9713, 0.4761], ["O", 0.5856, 0.2235, 0.8752], ["O", 0.0985, 0.9214, 0.3507], ["O", 0.8831, 0.0531, 0.1509], ["B", 0.1882, 0.8587, 0.931], ["Al", 0.854, 0.6365, 0.7851], ["O", 0.5722, 0.5901, 0.98], ["B", 0.1841, 0.9943, 0.3289], ["B", 0.4861, 0.5022, 0.9564], ["B", 0.2415, 0.5609, 0.7023], ["O", 0.4401, 0.5781, 0.5417], ["O", 0.2739, 0.9752, 0.2594], ["O", 0.0688, 0.2945, 0.3071], ["B", 0.9185, 0.9564, 0.2023], ["B", 0.3685, 0.6659, 0.562], ["O", 0.7589, 0.2359, 0.0608], ["O", 0.539, 0.2735, 0.157], ["O", 0.1849, 0.0083, 0.6094], ["O", 0.1334, 0.534, 0.3242], ["O", 0.2388, 0.4513, 0.6671], ["O", 0.4158, 0.0489, 0.1352], ["O", 0.1838, 0.8512, 0.8142], ["O", 0.4302, 0.2817, 0.7677], ["O", 0.9735, 0.594, 0.9003], ["Al", 0.2177, 0.3111, 0.6198], ["Al", 0.7664, 0.2424, 0.4633], ["O", 0.6647, 0.8788, 0.3559], ["O", 0.8843, 0.4503, 0.0075], ["B", 0.7863, 0.9701, 0.7662], ["O", 0.0129, 0.6991, 0.383], ["Al", 0.908, 0.8135, 0.6395], ["O", 0.8455, 0.8135, 0.4963], ["Al", 0.4247, 0.1585, 0.6758], ["Al", 0.6575, 0.7911, 0.7232], ["B", 0.5541, 0.3897, 0.1167], ["Al", 0.5804, 0.2155, 0.2959], ["O", 0.5417, 0.1175, 0.6106], ["O", 0.7076, 0.8898, 0.8288], ["O", 0.5271, 0.5412, 0.3655], ["O", 0.7512, 0.6434, 0.9001], ["O", 0.8453, 0.489, 0.7489], ["Al", 0.1604, 0.3921, 0.38], ["O", 0.9058, 0.2279, 0.3889], ["B", 0.5315, 0.5981, 0.4665], ["O", 0.3831, 0.7668, 0.5], ["B", 0.3834, 0.9647, 0.22], ["Al", 0.7248, 0.2034, 0.9159], ["B", 0.4535, 0.5407, 0.28]]}, "run_times": ["r²SCAN and HSE06 on the channel's crystal in our DFT code (4 atoms): 11 s on 16 vCPUs (Intel Xeon).", "melt, quench and vibrations of the glass with PET-MAD, 6 runs (125 atoms): 1,230 to 2,895 s each on 4 vCPUs (AMD EPYC, Intel Xeon).", "r²SCAN relaxation of the glass in our DFT code, 6 runs (125 atoms): 151 to 278 s each on 16 vCPUs (AMD EPYC).", "levels of the glass in our DFT code, once with HSE06 and twice with dielectric-dependent PBE0, 6 runs (125 atoms): 172 to 465 s each on 16 vCPUs (AMD EPYC, Intel Xeon).", "melt and quench of the insulator on the channel with PET-MAD, 10 runs (307 atoms): 776 to 2,250 s each on 16 vCPUs (AMD EPYC, Intel Xeon).", "r²SCAN relaxation of the stack in our DFT code, 10 runs (397 atoms): 310 to 923 s each on 16 vCPUs (AMD EPYC)."]}